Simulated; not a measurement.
{"formula": "SiC", "space_group": "P3m1", "property": "orbital make-up of the electronic states", "method": {"name": "r²SCAN, with Löwdin's projections of the states", "program": "our DFT code", "known_error": "In our tests on 61 crystals, our DFT code and VASP agreed within 0.05 eV on a centre and 1 point on a share nine times in ten, but another choice of orbitals often changes a share by 10 to 60% of itself, and typically moves a centre by 0.1 eV, or by 0.3 for an early metal's d and 0.7 for a metal's p."}, "notes": ["Our DFT code projects the states on free atoms' orbitals, made orthogonal by Löwdin's method, and our own script averages over energy, so counts and shares are approximate.", "A shell's centre is the mean energy of the middle 80% of its filled states, over all its element's atoms, and its marks are the means around their 10% and 90% points. Its count includes its share of the bonds, so a formally empty shell has one too.", "Energies are from the valence-band top, and states are counted down to −17 eV. A shell may have gaps between its marks, so its centre is a mean and needn't be a level. Weight in a distant band can pull a mark far out, and the centre too.", "The shares of the highest filled and the lowest empty state are means over any states that are degenerate with them. Those within 0.3 eV can differ, since a flatter band nearby can outweigh that state.", "The remaining notes are on the crystal's structure and ground state.", "The gap in r²SCAN is typically 20 to 30% too narrow, by our tests."], "caution": "Some of these results are doubtful; see the notes after them.", "structure": {"cell": {"a": 3.079, "c": 52.865}, "sites": [["Si", "1a", 0, 0, 0], ["Si", "1a", 0, 0, 0.0953], ["Si", "1a", 0, 0, 0.238], ["Si", "1a", 0, 0, 0.4285], ["Si", "1a", 0, 0, 0.5238], ["Si", "1a", 0, 0, 0.7142], ["Si", "1a", 0, 0, 0.8095], ["Si", "1b", "1/3", "2/3", 0.0477], ["Si", "1b", "1/3", "2/3", 0.1905], ["Si", "1b", "1/3", "2/3", 0.3333], ["Si", "1b", "1/3", "2/3", 0.4761], ["Si", "1b", "1/3", "2/3", 0.619], ["Si", "1b", "1/3", "2/3", 0.7619], ["Si", "1b", "1/3", "2/3", 0.9048], ["Si", "1c", "2/3", "1/3", 0.1429], ["Si", "1c", "2/3", "1/3", 0.2856], ["Si", "1c", "2/3", "1/3", 0.3809], ["Si", "1c", "2/3", "1/3", 0.5714], ["Si", "1c", "2/3", "1/3", 0.6667], ["Si", "1c", "2/3", "1/3", 0.8571], ["Si", "1c", "2/3", "1/3", 0.9524], ["C", "1a", 0, 0, 0.0357], ["C", "1a", 0, 0, 0.131], ["C", "1a", 0, 0, 0.2738], ["C", "1a", 0, 0, 0.4642], ["C", "1a", 0, 0, 0.5595], ["C", "1a", 0, 0, 0.7499], ["C", "1a", 0, 0, 0.8453], ["C", "1b", "1/3", "2/3", 0.0835], ["C", "1b", "1/3", "2/3", 0.2262], ["C", "1b", "1/3", "2/3", 0.3691], ["C", "1b", "1/3", "2/3", 0.512], ["C", "1b", "1/3", "2/3", 0.6548], ["C", "1b", "1/3", "2/3", 0.7977], ["C", "1b", "1/3", "2/3", 0.9406], ["C", "1c", "2/3", "1/3", 0.1786], ["C", "1c", "2/3", "1/3", 0.3213], ["C", "1c", "2/3", "1/3", 0.4166], ["C", "1c", "2/3", "1/3", 0.6071], ["C", "1c", "2/3", "1/3", 0.7024], ["C", "1c", "2/3", "1/3", 0.8928], ["C", "1c", "2/3", "1/3", 0.9881]], "relaxed_in": "r²SCAN", "starting_structure": "a calculated one from the Materials Project"}, "values": {"filled_shells": {"Si 3p": {"electrons_per_atom": 2.0, "centre_eV": null, "lower_mark_eV": null, "upper_mark_eV": -1.8}, "C 2p": {"electrons_per_atom": 3.8, "centre_eV": -3.67, "lower_mark_eV": -7.7, "upper_mark_eV": -1.1}}, "shares_within_0.3_eV_of_the_valence_band_top_percent": {"C 2p": 89, "Si 3p": 7, "the rest": 4}, "shares_within_0.3_eV_of_the_conduction_band_bottom_percent": {"Si 3p": 51, "C 2p": 5, "the rest": 45}, "shares_of_the_highest_filled_state_percent": {"C 2p": 91, "Si 3p": 4, "the rest": 4}, "shares_of_the_lowest_empty_state_percent": {"Si 3p": 52, "C 2p": 3, "the rest": 45}}, "ground_state": {"method": "r²SCAN", "program": "our DFT code", "energy_above_hull_meV_per_atom": 0, "magnetic_order": "none"}, "notes_on_the_results": {"notes": ["Part of Si 3p lies far down, among the s bands, which pull its lower mark down to −13.2 eV, and can pull its centre too, which comes out at −6.20 eV, so neither is given as a value.", "The rest of the states lies in shells that aren't named, such as most elements' outer s, or in no orbital, as between the atoms. At the conduction-band bottom it is so large that the named shells are a poor description.", "The remaining notes are on the crystal's structure and ground state.", "Another structure of this formula is level with the crystal within the error of its estimate. The estimate rests on a stored DFT result in VASP's r²SCAN, shifted by a fit to the scale of our DFT code's r²SCAN. Only the shift depends on a structure that a learned potential relaxed."]}, "run_times": {"this_property": ["Our DFT code, r²SCAN single point with density of states (42 atoms, 300 k-points, 1,323-point k-mesh for the density of states): 2.1 min on 16 vCPUs (AMD EPYC)."]}}